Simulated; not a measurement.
{"subject": "A step of wet etching: the Si–N bond of Si(NHSiH₃)₂(OH)–NHSiH₃, attacked in water by H₂O₂, keeping its O–O bond, with 3 further water molecules", "context": "The cluster is a free molecule that stands for one site of silicon nitride, with no lattice to hold it. The etchant is met in peroxide baths. Clusters and etchants are crossed systematically, so this needn't be a workable etch, and one step's rate isn't a film's etch rate.", "cluster_smiles": "O[Si:1](N[SiH3])(N[SiH3])[NH:2][SiH3]", "etchant_smiles": "[OH:3]O", "numbered_atoms": "1 is the centre, 2 leaves it, and 3 or an atom like it attacks. Protons on N, O, S and halogens are free to move, so the names are of the starting forms.", "total_charge": 0, "method": {"search": "A learned potential (OrbMol-v2), with a correction for the solvent that we fitted to DFT, searched at random for the complexes, intermediates and saddles, with protons passing directly or by way of the other molecules. It kept only paths on which the named etchant breaks the named bond, though a water may bind the centre too, and which leave the cluster's other bonds whole. So an attack by another of the molecules, on another bond or on a capping group may be faster. Most of that search ran on a quicker network that we taught to copy the potential, which then refined the lowest. All structures are closed shells, so no path by way of radicals, or of the solid's own electrons and holes, was searched.", "structures_and_vibrations": "B3LYP-D4 in PySCF, in a C-PCM continuum of water with SMD's radii (but at least 2 Å for metals), then converged the lowest candidates, followed each saddle downhill to both its ends by relaxations in short steps, and gave the vibrations, by differences of its forces. Its basis is def2-SVP on H to F, and def2-TZVP on heavier atoms without the main groups' f functions, with diffuse functions on N, chalcogens and halogens. Every structure, vibration and energy here is from DFT or beyond. ", "energies": "Final energies are single points by PySCF, in the def2-TZVPD basis with density fitting, in SMD's continuum of water at 25 °C, with SMD18's radii for Br and I and at least 2 Å for each metal. Elements past Kr have def2's scalar-relativistic core potentials, and there is no other relativity, no spin–orbit coupling and no counterpoise correction. The second continuum is C-PCM, with 1.2 times the van der Waals radii (1.32 Å for H, and at least 2.4 Å for metals) and no surface tensions. The values in a vacuum are on the same structures. There most ions with two or more negative charges don't bind their last electrons, which only the basis holds in. CCSD(T) is a composite estimate of its basis limit in a vacuum, with ωB97M-V's solvation energy added: Hartree–Fock in quadruple zeta, MP2's correlation extrapolated from triple and quadruple zeta (both by PySCF), and Psi4's DLPNO-CCSD(T) less its local MP2 in triple zeta, with its normal cut-offs, but for a tight one on pairs and looser ones on triples. The bases are jun-cc-pV(n+d)Z for H, B to F and Al to Cl, cc-pwCVnZ for the d block, and aug-cc-pwCVnZ less its highest diffuse shell for the heavier p block, with core potentials from Cu on. The d block's outer cores and the heavier p block's d shells are correlated, and other cores are frozen. On 14 small reactions of ours, the local approximation was 0.014 eV (0.6% of their mean size) from canonical CCSD(T) on average, and at most 0.04 eV (3%), and bound every complex a little too weakly.", "charges_and_bond_orders": "Charges, Wiberg's bond orders (both in intrinsic atomic orbitals) and frontier levels are ωB97M-V's in SMD. Atoms are numbered by their lines in that point's own structure, and angles are in degrees.", "free_energies": "A free energy adds to each method's energy the zero-point and thermal terms of a rigid rotor and harmonic oscillator, with Grimme's free-rotor entropy for soft modes, at 1 mol/L. Each state is the lowest arrangement that was found for it, with no symmetry number or entropy of conformers, so values are for one bond. Changes of conformer and of hydrogen bonds, the moves of protons away from an intermediate's centre or within the reactants' and products' complexes, and a metal's uptake of water are all taken to be fast.", "barriers_and_rates": "The barrier is the largest rise in free energy along the path, from the separate reactants, their complex, or any intermediate that is reached before that rise's top. B3LYP-D4, with estimated thermal terms, judges which minima off the path are so reached. But where such a minimum seemed deep enough to raise the barrier, and its way in lay within about 30 kJ/mol of that top, ωB97M-V at 25 °C settles it for all methods. Every method's barrier is along the path that is lowest by ωB97M-V, which needn't be its own lowest. Rates are Eyring's, with no tunnelling or recrossing. The continuum is that of pure water at 25 °C at every temperature, which is a rough stand-in for a hot or concentrated bath, and its own entropy is counted in the energy. Bringing molecules together costs a gas's entropy here, so a barrier from the separate reactants probably grows too fast with temperature, by roughly 15 kJ/mol in 100 K, and these rates give no reliable activation energy."}, "known_errors": "These calculations missed their check against measurements, in every method. On 31 measured rates of molecules in water, ωB97M-V's barriers are 13 kJ/mol (17%) off on average, which is over a hundredfold in rate. It orders 49 of 53 clearly different pairs of molecules' rates rightly, but its differences are about as far off as the measured ones are large. Against 19 etch rates of Si, Ge and their compounds, each taken as one site's barrier, it's 27 kJ/mol (30%) off, and orders only 16 of 21 clear pairs rightly, so it doesn't predict selectivities. Its 22 activation energies are 30 kJ/mol (51%) too low on average. No molecule tested an oxidation, fluoride's attack on Si, or any bond of Si or Ge but Si–O, and nothing tested HfO₂, ZrO₂, a low-k film or any III–V compound but AlN. For Si–N bonds, ωB97M-V's barriers are 38 kJ/mol (40%) too low on average against six etch rates of silicon nitride, and they wrongly make it faster than silica in dilute HF. In our own tests, three new searches in place of the one, with an earlier and less thorough way of following them up, moved 102 barriers by 4 kJ/mol (6%) on average, 13 of them by over 10, and by at most 26. Converging and vibrating the structures again in a triple-zeta basis on every atom moved 21 smaller cases' barriers by 1.2 kJ/mol (1.4%) on average, and by at most 4. The forces leave out the grid's response. Adding it, on a finer grid, moved 34 structures' free energies by 0.3 kJ/mol on average (0.4% of a typical barrier), and by at most 3.", "separate_reactants": {"about": "The zero of every level is the cluster alone at 1 mol/L, and the etchant together with its waters at 1 mol/L, each in the continuum.", "cluster": {"centre": "Si2", "centre's_charge": 1.81, "centre's_neighbours": [{"atoms": "Si2–N7", "group": "NH(Si), which leaves", "length_ang": 1.717, "bond_order": 0.75, "charge": -1.2, "hydrogen_bonds_accepted": 0}, {"atoms": "Si2–O1", "group": "OH", "length_ang": 1.654, "bond_order": 0.74, "charge": -0.91, "hydrogen_bonds_accepted": 0, "angle_from_the_leaving_atom": 113}, {"atoms": "Si2–N3", "group": "NH(Si)", "length_ang": 1.715, "bond_order": 0.76, "charge": -1.2, "hydrogen_bonds_accepted": 0, "angle_from_the_leaving_atom": 108}, {"atoms": "Si2–N5", "group": "NH(Si)", "length_ang": 1.712, "bond_order": 0.77, "charge": -1.2, "hydrogen_bonds_accepted": 0, "angle_from_the_leaving_atom": 109}], "highest_filled_eV": -9.811, "lowest_empty_eV": 0.802}, "etchant_with_its_waters": {"molecules": "H₂O₂ + 3 H₂O", "highest_filled_eV": -10.452}}, "mechanism": "associative: the centre takes a new group, and the bond breaks afterwards", "lowest_path_found": [{"point": "the reactants' complex", "molecules": "Si₄H₁₃N₃O + H₂O₂ + 3 H₂O", "free_energy_at_25_C_kJ_per_mol": {"ωB97M-V": 23.1, "PBE0-D3(BJ)": 16.2, "r²SCAN-D4": 14.8, "LC-ωPBE-D3(BJ)": 23.1, "ωB97M-V in C-PCM": 26.7}, "energy_without_thermal_terms_by_ωB97M-V_kJ_per_mol": -41.6, "centre": "Si2", "centre's_charge": 1.79, "centre's_neighbours": [{"atoms": "Si2–N7", "group": "NH(Si), which leaves", "length_ang": 1.714, "bond_order": 0.77, "charge": -1.19, "hydrogen_bonds_accepted": 0}, {"atoms": "Si2–O1", "group": "OH", "length_ang": 1.64, "bond_order": 0.77, "charge": -0.92, "hydrogen_bonds_accepted": 0, "angle_from_the_leaving_atom": 104}, {"atoms": "Si2–N3", "group": "NH(Si)", "length_ang": 1.737, "bond_order": 0.73, "charge": -1.18, "hydrogen_bonds_accepted": 1, "angle_from_the_leaving_atom": 114}, {"atoms": "Si2–N5", "group": "NH(Si)", "length_ang": 1.714, "bond_order": 0.76, "charge": -1.19, "hydrogen_bonds_accepted": 0, "angle_from_the_leaving_atom": 109}]}, {"point": "saddle 1", "what": "Between the two ends of its descents, Si2–O9 forms.", "unstable_mode_per_cm": "106i", "that_mode_mostly_changes": ["Si2–O9"], "free_energy_at_25_C_kJ_per_mol": {"ωB97M-V": 95.2, "PBE0-D3(BJ)": 92.8, "r²SCAN-D4": 83.0, "LC-ωPBE-D3(BJ)": 96.6, "ωB97M-V in C-PCM": 96.5}, "energy_without_thermal_terms_by_ωB97M-V_kJ_per_mol": 25.1, "centre": "Si2", "centre's_charge": 1.77, "centre's_neighbours": [{"atoms": "Si2–N7", "group": "NH₂(Si), which leaves", "length_ang": 1.836, "bond_order": 0.55, "charge": -0.97, "hydrogen_bonds_accepted": 0}, {"atoms": "Si2–O1", "group": "OH", "length_ang": 1.636, "bond_order": 0.79, "charge": -0.9, "hydrogen_bonds_accepted": 0, "angle_from_the_leaving_atom": 110}, {"atoms": "Si2–N3", "group": "NH(Si)", "length_ang": 1.735, "bond_order": 0.71, "charge": -1.19, "hydrogen_bonds_accepted": 0, "angle_from_the_leaving_atom": 100}, {"atoms": "Si2–N5", "group": "NH(Si)", "length_ang": 1.701, "bond_order": 0.83, "charge": -1.17, "hydrogen_bonds_accepted": 0, "angle_from_the_leaving_atom": 115}, {"atoms": "Si2–O9", "group": "O(O)", "length_ang": 2.487, "bond_order": 0.17, "charge": -0.55, "hydrogen_bonds_accepted": 2, "angle_from_the_leaving_atom": 76}]}, {"point": "intermediate 1", "what": "an adduct", "molecules": "Si₄H₁₅N₃O₃ + 3 H₂O", "free_energy_at_25_C_kJ_per_mol": {"ωB97M-V": 40.4, "PBE0-D3(BJ)": 42.6, "r²SCAN-D4": 32.5, "LC-ωPBE-D3(BJ)": 44.1, "ωB97M-V in C-PCM": 41.0}, "energy_without_thermal_terms_by_ωB97M-V_kJ_per_mol": -38.8, "note": "It's the same molecule as intermediate 2, but for its conformer and any protons away from the centre, with a like group named as the one that leaves. So no saddle need be crossed between them.", "centre": "Si2", "centre's_charge": 1.73, "centre's_neighbours": [{"atoms": "Si2–N7", "group": "NH₂(Si), which leaves", "length_ang": 2.007, "bond_order": 0.41, "charge": -0.94, "hydrogen_bonds_accepted": 0}, {"atoms": "Si2–O1", "group": "OH", "length_ang": 1.672, "bond_order": 0.71, "charge": -0.91, "hydrogen_bonds_accepted": 0, "angle_from_the_leaving_atom": 85}, {"atoms": "Si2–N3", "group": "NH(Si)", "length_ang": 1.731, "bond_order": 0.76, "charge": -1.18, "hydrogen_bonds_accepted": 0, "angle_from_the_leaving_atom": 92}, {"atoms": "Si2–N5", "group": "NH(Si)", "length_ang": 1.76, "bond_order": 0.71, "charge": -1.15, "hydrogen_bonds_accepted": 1, "angle_from_the_leaving_atom": 91}, {"atoms": "Si2–O10", "group": "O(O)", "length_ang": 1.815, "bond_order": 0.5, "charge": -0.54, "hydrogen_bonds_accepted": 0, "angle_from_the_leaving_atom": 179}]}, {"point": "saddle 2", "what": "Between the two ends of its descents, Si2–N7 breaks.", "unstable_mode_per_cm": "108i", "that_mode_mostly_changes": ["Si2–N7"], "free_energy_at_25_C_kJ_per_mol": {"ωB97M-V": 40.6, "PBE0-D3(BJ)": 45.9, "r²SCAN-D4": 35.4, "LC-ωPBE-D3(BJ)": 47.7, "ωB97M-V in C-PCM": 41.5}, "energy_without_thermal_terms_by_ωB97M-V_kJ_per_mol": -27.4, "centre": "Si2", "centre's_charge": 1.78, "centre's_neighbours": [{"atoms": "Si2–N7", "group": "NH₂(Si), which leaves", "length_ang": 2.499, "bond_order": 0.18, "charge": -0.98, "hydrogen_bonds_accepted": 0}, {"atoms": "Si2–O1", "group": "OH", "length_ang": 1.646, "bond_order": 0.77, "charge": -0.92, "hydrogen_bonds_accepted": 0, "angle_from_the_leaving_atom": 78}, {"atoms": "Si2–N3", "group": "NH(Si)", "length_ang": 1.715, "bond_order": 0.77, "charge": -1.18, "hydrogen_bonds_accepted": 0, "angle_from_the_leaving_atom": 84}, {"atoms": "Si2–N5", "group": "NH(Si)", "length_ang": 1.739, "bond_order": 0.73, "charge": -1.16, "hydrogen_bonds_accepted": 1, "angle_from_the_leaving_atom": 83}, {"atoms": "Si2–O10", "group": "O(O)", "length_ang": 1.73, "bond_order": 0.59, "charge": -0.56, "hydrogen_bonds_accepted": 0, "angle_from_the_leaving_atom": 173}]}, {"point": "the products' complex", "molecules": "Si₃H₁₀N₂O₃ + SiH₅N + 3 H₂O", "free_energy_at_25_C_kJ_per_mol": {"ωB97M-V": 5.1, "PBE0-D3(BJ)": 3.7, "r²SCAN-D4": -7.7, "LC-ωPBE-D3(BJ)": 12.4, "ωB97M-V in C-PCM": 3.7}, "energy_without_thermal_terms_by_ωB97M-V_kJ_per_mol": -55.2, "centre": "Si2", "centre's_charge": 1.83, "centre's_neighbours": [{"atoms": "Si2–N7", "group": "NH₂(Si), which leaves", "length_ang": 3.978, "bond_order": 0, "charge": -1.0, "hydrogen_bonds_accepted": 1}, {"atoms": "Si2–O1", "group": "OH", "length_ang": 1.628, "bond_order": 0.8, "charge": -0.91, "hydrogen_bonds_accepted": 1}, {"atoms": "Si2–N3", "group": "NH(Si)", "length_ang": 1.707, "bond_order": 0.78, "charge": -1.2, "hydrogen_bonds_accepted": 0}, {"atoms": "Si2–N5", "group": "NH(Si)", "length_ang": 1.703, "bond_order": 0.79, "charge": -1.19, "hydrogen_bonds_accepted": 0}, {"atoms": "Si2–O10", "group": "O(O)", "length_ang": 1.691, "bond_order": 0.64, "charge": -0.56, "hydrogen_bonds_accepted": 0}]}], "barrier": {"at_25_C_kJ_per_mol": {"ωB97M-V": 95.2, "PBE0-D3(BJ)": 92.8, "r²SCAN-D4": 83.0, "LC-ωPBE-D3(BJ)": 96.6, "ωB97M-V in C-PCM": 96.5}, "range_over_the_methods_kJ_per_mol": 13.6, "that_range_as_percent_of_ωB97M-V's_barrier": 14, "by_ωB97M-V_it_runs": "from the separate reactants to saddle 1", "its_parts_by_ωB97M-V_kJ_per_mol": {"energy_in_a_vacuum": -31.4, "the_continuum": 56.5, "zero_point_energy": 11.0, "thermal_enthalpy": -4.2, "minus_T_times_entropy": 63.2}, "the_same_rise_by_the_structures'_B3LYP-D4_kJ_per_mol": 92.2}, "rates": [{"celsius": 25, "barrier_by_ωB97M-V_kJ_per_mol": 95.2, "log10_of_the_rate_per_second_with_1_mol_per_L_of_etchant": {"ωB97M-V": -3.9, "PBE0-D3(BJ)": -3.5, "r²SCAN-D4": -1.7, "LC-ωPBE-D3(BJ)": -4.1, "ωB97M-V in C-PCM": -4.1}, "log10_of_the_dilute_rate_constant_from_the_separate_reactants_by_ωB97M-V_L_per_mol_s": -3.9}, {"celsius": 80, "barrier_by_ωB97M-V_kJ_per_mol": 107.1, "log10_of_the_rate_per_second_with_1_mol_per_L_of_etchant": {"ωB97M-V": -3.0, "PBE0-D3(BJ)": -2.6, "r²SCAN-D4": -1.2, "LC-ωPBE-D3(BJ)": -3.2, "ωB97M-V in C-PCM": -3.2}}], "another_path": {"mechanism": "associative: the centre takes a new group, and the bond breaks afterwards", "points": ["the reactants' complex", {"point": "saddle 3", "what": "Between the two ends of its descents, Si2–O10 forms.", "unstable_mode_per_cm": "101i", "that_mode_mostly_changes": ["Si2–O10"], "free_energy_at_25_C_kJ_per_mol": {"ωB97M-V": 98.7, "PBE0-D3(BJ)": 95.3, "r²SCAN-D4": 86.9, "LC-ωPBE-D3(BJ)": 99.5, "ωB97M-V in C-PCM": 98.4}, "energy_without_thermal_terms_by_ωB97M-V_kJ_per_mol": 31.3, "centre": "Si2", "centre's_charge": 1.77, "centre's_neighbours": [{"atoms": "Si2–N7", "group": "NH(Si), which leaves", "length_ang": 1.733, "bond_order": 0.72, "charge": -1.19, "hydrogen_bonds_accepted": 0}, {"atoms": "Si2–O1", "group": "OH", "length_ang": 1.639, "bond_order": 0.79, "charge": -0.89, "hydrogen_bonds_accepted": 0, "angle_from_the_leaving_atom": 99}, {"atoms": "Si2–N3", "group": "NH(Si)", "length_ang": 1.702, "bond_order": 0.82, "charge": -1.17, "hydrogen_bonds_accepted": 0, "angle_from_the_leaving_atom": 104}, {"atoms": "Si2–N5", "group": "NH₂(Si)", "length_ang": 1.843, "bond_order": 0.55, "charge": -0.96, "hydrogen_bonds_accepted": 0, "angle_from_the_leaving_atom": 102}, {"atoms": "Si2–O10", "group": "O(O)", "length_ang": 2.478, "bond_order": 0.17, "charge": -0.54, "hydrogen_bonds_accepted": 2, "angle_from_the_leaving_atom": 176}]}, {"point": "intermediate 2", "what": "an adduct", "molecules": "Si₄H₁₅N₃O₃ + 3 H₂O", "free_energy_at_25_C_kJ_per_mol": {"ωB97M-V": 36.4, "PBE0-D3(BJ)": 39.2, "r²SCAN-D4": 29.2, "LC-ωPBE-D3(BJ)": 39.1, "ωB97M-V in C-PCM": 38.8}, "energy_without_thermal_terms_by_ωB97M-V_kJ_per_mol": -39.8, "note": "It's the same molecule as intermediate 1, but for its conformer and any protons away from the centre, with a like group named as the one that leaves. So no saddle need be crossed between them.", "centre": "Si2", "centre's_charge": 1.74, "centre's_neighbours": [{"atoms": "Si2–N7", "group": "NH(Si), which leaves", "length_ang": 1.753, "bond_order": 0.72, "charge": -1.16, "hydrogen_bonds_accepted": 1}, {"atoms": "Si2–O1", "group": "OH", "length_ang": 1.683, "bond_order": 0.69, "charge": -0.87, "hydrogen_bonds_accepted": 1, "angle_from_the_leaving_atom": 117}, {"atoms": "Si2–N3", "group": "NH(Si)", "length_ang": 1.732, "bond_order": 0.76, "charge": -1.17, "hydrogen_bonds_accepted": 0, "angle_from_the_leaving_atom": 121}, {"atoms": "Si2–N5", "group": "NH₂(Si)", "length_ang": 1.995, "bond_order": 0.42, "charge": -0.94, "hydrogen_bonds_accepted": 0, "angle_from_the_leaving_atom": 92}, {"atoms": "Si2–O10", "group": "O(O)", "length_ang": 1.811, "bond_order": 0.5, "charge": -0.53, "hydrogen_bonds_accepted": 0, "angle_from_the_leaving_atom": 91}]}, "intermediate 1", "saddle 2", "the products' complex"], "barrier_at_25_C_kJ_per_mol": {"ωB97M-V": 98.7, "PBE0-D3(BJ)": 95.3, "r²SCAN-D4": 86.9, "LC-ωPBE-D3(BJ)": 99.5, "ωB97M-V in C-PCM": 98.4}}, "net_reaction": {"about": "That bond's reaction with the neutral reagent, between separate molecules in the continuum with no explicit water, each at 1 mol/L but for water, which is pure. Against eight measured equilibria, ωB97M-V's net reactions are 28 kJ/mol (109%) too favourable for the four in which HF replaces a borate's OH, and 6 (47%) off on average for the rest.", "smiles": "OO + O[Si](N[SiH3])(N[SiH3])N[SiH3] >> N[SiH3] + OO[Si](O)(N[SiH3])N[SiH3]", "free_energy_at_25_C_kJ_per_mol": {"ωB97M-V": -16.9, "PBE0-D3(BJ)": -10.7, "r²SCAN-D4": -22.4, "LC-ωPBE-D3(BJ)": -7.0, "CCSD(T)": -17.7, "ωB97M-V in C-PCM": -21.4}, "energy_without_thermal_terms_by_ωB97M-V_kJ_per_mol": -12.1}, "other_saddles_or_held_points": {"about": "These are the structures' own B3LYP-D4 energies, with no thermal terms, above the reactants' complex. None is on the paths above.", "list": [{"between": ["intermediate 2", "an adduct"], "is_a_saddle": true, "energy_kJ_per_mol": 88.7, "changing_bonds_ang": ["N–H 1.57", "O–H 1.20", "O–H 1.06", "O–H 1.22"]}, {"between": ["the reactants' complex", "an adduct"], "is_a_saddle": true, "energy_kJ_per_mol": 90.3, "changing_bonds_ang": ["Si–O 1.94", "O–H 1.48", "O–H 1.05", "O–H 1.17", "O–H 1.25"]}, {"between": ["intermediate 1", "an adduct"], "is_a_saddle": true, "energy_kJ_per_mol": 92.1, "changing_bonds_ang": ["N–H 1.41", "O–H 1.14"]}]}, "starts_in_the_search": 9787, "series": ["Si(OH)–NHSiH₃, with NHSiH₃ or OSiH₃ on the centre, in which what changes is the number of OSiH₃ groups on the centre", "Si(OH)–NHSiH₃, with OH or NHSiH₃ on the centre, in which what changes is the number of NHSiH₃ groups on the centre", "Si(NHSiH₃)₂(OH)–NHSiH₃ with each etchant"], "structures_ang": {"the separate cluster": ["O -1.642 1.956 1.097", "Si -0.668 0.777 0.466", "N 0.678 0.468 1.483", "Si 1.317 -1.089 1.892", "N -0.124 1.355 -1.051", "Si 1.510 1.366 -1.620", "N -1.495 -0.709 0.227", "Si -1.572 -1.609 -1.249", "H -2.091 1.777 1.937", "H 1.152 1.270 1.901", "H 2.598 -0.873 2.610", "H 1.571 -1.911 0.683", "H 0.411 -1.870 2.775", "H -0.816 1.770 -1.677", "H 2.138 0.027 -1.495", "H 1.485 1.760 -3.050", "H 2.373 2.328 -0.883", "H -2.014 -1.101 1.014", "H -2.256 -2.893 -0.956", "H -2.333 -0.905 -2.315", "H -0.219 -1.894 -1.790"], "the reactants' complex": ["O 0.793 1.369 1.267", "Si 0.041 1.154 -0.175", "N 1.198 0.729 -1.399", "Si 0.723 0.025 -2.927", "N -1.115 -0.112 -0.197", "Si -2.835 0.061 -0.207", "N -0.757 2.643 -0.459", "Si -1.127 3.888 0.686", "O 1.161 -0.804 2.836", "O 2.412 -1.470 2.582", "O 0.459 -3.281 -0.274", "O -0.567 -2.710 2.183", "O 2.531 -1.465 -0.123", "H 0.952 0.574 1.836", "H 1.994 1.368 -1.470", "H 1.871 0.156 -3.857", "H -0.459 0.702 -3.520", "H 0.393 -1.409 -2.754", "H -0.768 -1.069 -0.123", "H -3.420 -1.300 -0.122", "H -3.334 0.867 0.937", "H -3.326 0.714 -1.449", "H -1.020 2.843 -1.424", "H 0.064 4.681 1.091", "H -2.104 4.810 0.056", "H -1.718 3.313 1.920", "H 0.475 -1.510 2.627", "H 2.498 -1.419 1.591", "H 1.231 -2.668 -0.303", "H -0.045 -3.089 -1.079", "H -1.465 -2.354 2.107", "H -0.294 -2.934 1.256", "H 2.165 -0.666 -0.580", "H 3.392 -1.639 -0.532"], "saddle 1": ["O -1.137 1.695 -0.114", "Si 0.040 0.559 -0.115", "N 1.412 1.563 0.231", "Si 1.488 3.290 0.194", "N 0.505 -0.309 -1.502", "Si 1.901 0.020 -2.479", "N -0.038 -0.437 1.426", "Si 0.539 0.354 2.951", "O -1.881 -0.980 -0.475", "O -2.608 -1.145 0.779", "O 1.204 -2.902 0.903", "O -3.231 0.881 -1.705", "O -0.898 -3.412 -0.737", "H -1.967 1.520 -0.618", "H 2.305 1.100 0.403", "H 2.908 3.676 0.394", "H 0.676 3.921 1.266", "H 1.023 3.849 -1.101", "H -0.097 -1.060 -1.833", "H 1.919 1.410 -3.000", "H 3.172 -0.199 -1.742", "H 1.850 -0.920 -3.626", "H 0.499 -1.332 1.265", "H -0.032 1.711 3.009", "H 0.018 -0.486 4.051", "H 2.012 0.350 2.940", "H -1.027 -0.757 1.533", "H -3.192 -0.366 0.814", "H 1.991 -2.799 0.345", "H 0.483 -3.185 0.281", "H -2.825 0.036 -1.343", "H -4.133 0.909 -1.351", "H -1.331 -2.506 -0.651", "H -1.546 -4.045 -0.394"], "intermediate 1": ["O 0.298 1.534 0.051", "Si 0.231 -0.037 0.621", "N 0.759 -0.445 2.218", "Si 2.404 -0.692 2.685", "N -0.485 -1.290 -0.385", "Si 0.433 -2.666 -0.943", "N -1.586 0.488 1.293", "Si -1.680 2.057 2.170", "O 2.570 0.510 -0.788", "O 1.879 -0.481 0.004", "O -1.081 0.126 -2.756", "O -3.161 1.090 -1.124", "O 1.635 0.309 -3.315", "H 1.161 1.713 -0.368", "H 0.076 -0.539 2.968", "H 3.020 -1.949 2.187", "H 2.395 -0.785 4.174", "H 3.300 0.435 2.323", "H -1.454 -1.537 -0.176", "H -0.573 -3.678 -1.368", "H 1.275 -2.352 -2.119", "H 1.279 -3.294 0.102", "H -2.200 0.580 0.458", "H -1.940 3.116 1.177", "H -2.815 1.963 3.118", "H -0.429 2.290 2.914", "H 2.255 0.342 -1.721", "H -0.875 -0.425 -1.952", "H -1.483 -0.489 -3.390", "H -1.991 -0.273 1.851", "H -2.475 0.868 -1.793", "H -3.232 2.056 -1.153", "H 0.654 0.308 -3.206", "H 1.839 1.147 -3.757"], "saddle 2": ["O 1.367 -1.079 0.512", "Si -0.086 -0.633 -0.120", "N -0.853 -1.823 -1.088", "Si -2.542 -2.183 -1.149", "N -0.368 1.055 -0.426", "Si -1.558 2.069 0.354", "N 1.425 -0.404 -2.097", "Si 0.679 -0.301 -3.684", "O -1.102 -1.790 2.060", "O -1.129 -0.586 1.259", "O 2.060 2.199 0.752", "O 1.350 1.736 3.367", "O 1.178 -0.947 3.251", "H 1.414 -1.093 1.497", "H -0.266 -2.390 -1.698", "H -3.013 -3.065 -0.048", "H -3.337 -0.932 -1.086", "H -2.816 -2.876 -2.433", "H -0.186 1.360 -1.381", "H -2.946 1.551 0.276", "H -1.514 3.371 -0.361", "H -1.218 2.301 1.777", "H 1.256 0.036 3.391", "H -0.418 0.693 -3.606", "H 1.629 0.128 -4.743", "H 0.147 -1.638 -4.025", "H -0.354 -1.590 2.679", "H 2.024 -1.225 -1.978", "H 2.081 3.137 0.509", "H 1.272 1.833 0.286", "H 1.615 1.958 2.439", "H 0.455 2.097 3.457", "H 1.998 0.405 -1.844", "H 1.756 -1.374 3.899"], "the products' complex": ["O 0.808 0.477 -1.125", "Si -0.207 0.931 0.064", "N 0.500 2.074 1.117", "Si 0.146 2.452 2.773", "N -1.654 1.527 -0.609", "Si -2.413 3.056 -0.296", "N -0.316 -2.174 -2.420", "Si -2.041 -2.428 -2.420", "O 0.392 -1.069 1.626", "O -0.721 -0.399 0.972", "O 1.007 -2.950 -0.141", "O 3.074 -0.220 2.054", "O 2.979 -1.011 -0.620", "H 1.640 -0.042 -0.931", "H 1.259 2.620 0.702", "H 1.270 2.084 3.674", "H -1.060 1.693 3.170", "H -0.104 3.906 2.942", "H -2.124 0.942 -1.302", "H -2.603 3.276 1.160", "H -3.734 3.042 -0.968", "H -1.623 4.202 -0.817", "H 2.477 -1.842 -0.475", "H -2.581 -1.804 -1.189", "H -2.748 -1.844 -3.592", "H -2.287 -3.890 -2.409", "H 0.583 -1.830 0.999", "H 0.192 -2.580 -3.209", "H 0.478 -2.783 -0.979", "H 0.921 -3.893 0.062", "H 3.198 0.733 2.176", "H 2.103 -0.343 2.018", "H -0.004 -1.205 -2.300", "H 3.194 -0.709 0.292"], "saddle 3": ["O 2.116 -0.571 0.014", "Si 0.702 0.236 0.205", "N 0.122 1.423 -0.868", "Si 0.250 3.142 -0.685", "N -0.643 -0.884 0.780", "Si -0.958 -0.985 2.565", "N 1.072 1.116 1.651", "Si 2.574 1.162 2.508", "O 1.475 -1.311 -2.499", "O 0.219 -1.174 -1.774", "O -3.022 -0.227 -0.566", "O -0.148 -3.439 -0.549", "O -1.963 -0.565 -3.061", "H 2.212 -0.988 -0.870", "H -0.259 1.090 -1.752", "H -0.331 3.753 -1.907", "H 1.656 3.599 -0.543", "H -0.499 3.636 0.499", "H -0.469 -1.852 0.431", "H 0.291 -1.392 3.232", "H -1.462 0.323 3.017", "H -1.997 -2.027 2.708", "H 0.364 1.755 2.013", "H 2.975 -0.178 3.006", "H 3.693 1.683 1.679", "H 2.391 2.067 3.671", "H 1.516 -0.500 -3.036", "H -1.074 -0.848 -2.674", "H -1.540 -0.610 0.291", "H -2.728 -0.318 -1.509", "H -0.990 -3.830 -0.826", "H -0.001 -2.655 -1.166", "H -3.236 0.712 -0.458", "H -2.306 -1.343 -3.525"], "intermediate 2": ["O -0.566 0.591 1.327", "Si 0.359 -0.421 0.353", "N 1.800 -1.175 0.951", "Si 1.896 -2.500 2.058", "N 1.383 1.222 -0.129", "Si 1.850 2.316 1.225", "N -0.160 -0.640 -1.307", "Si -0.472 -2.227 -1.953", "O -1.878 -1.749 1.258", "O -0.499 -1.930 0.868", "O -2.128 2.549 0.059", "O -0.151 3.082 -1.767", "O -2.889 0.412 -1.543", "H -1.308 0.117 1.740", "H 2.703 -0.802 0.665", "H 1.541 -3.825 1.488", "H 3.324 -2.582 2.476", "H 1.084 -2.294 3.284", "H 2.214 0.941 -0.663", "H 3.056 3.060 0.795", "H 2.154 1.514 2.424", "H 0.730 3.248 1.451", "H -3.471 -0.219 -1.092", "H -0.531 -2.085 -3.431", "H -1.784 -2.753 -1.494", "H 0.575 -3.228 -1.627", "H -2.370 -2.035 0.465", "H 0.830 1.795 -0.800", "H -2.586 1.880 -0.501", "H -1.544 1.984 0.611", "H -0.452 2.715 -2.612", "H -0.922 2.977 -1.154", "H 0.193 0.017 -2.003", "H -1.981 0.047 -1.421"]}, "run_times": ["search by a learned potential (OrbMol-v2) plus a model of solvation (34 atoms): 1,500 s on 32 vCPUs (AMD EPYC).", "convergence of saddles, with the descents to their ends, by B3LYP-D4 in C-PCM water, in PySCF, 6 runs (34 atoms): 478 to 1,421 s each on 16 vCPUs (AMD EPYC, Intel Xeon).", "relaxation of the lowest candidates by B3LYP-D4 in C-PCM water, in PySCF, 4 runs (34 atoms): 549 to 1,346 s each on 16 vCPUs (AMD EPYC, Intel Xeon).", "vibrations by B3LYP-D4 in C-PCM water, in PySCF, 7 runs (34 atoms): 831 to 1,680 s each on 32 vCPUs (AMD EPYC, Intel Xeon).", "def2-TZVPD single points in PySCF, in four functionals in SMD water, and in ωB97M-V also in C-PCM and a vacuum, 10 runs (34 atoms): 653 to 1,326 s each on 8 vCPUs (AMD EPYC, Intel Xeon).", "search by a learned potential (OrbMol-v2) plus a model of solvation, 3 runs (13 to 21 atoms): 92 to 337 s each on 16 vCPUs (AMD EPYC).", "relaxation of the lowest candidates by B3LYP-D4 in C-PCM water, in PySCF, 2 runs (18 to 21 atoms): 253 to 268 s each on 8 vCPUs (AMD EPYC).", "vibrations by B3LYP-D4 in C-PCM water, in PySCF, 2 runs (18 to 21 atoms): 239 to 590 s each on 16 vCPUs (AMD EPYC).", "relaxation of the lowest candidates by B3LYP-D4 in C-PCM water, in PySCF, 3 runs (4 to 13 atoms): 19 to 130 s each on 4 vCPUs (AMD EPYC).", "vibrations by B3LYP-D4 in C-PCM water, in PySCF, 3 runs (4 to 13 atoms): 13 to 184 s each on 4 vCPUs (AMD EPYC, Intel Xeon).", "search by a learned potential (OrbMol-v2) plus a model of solvation, 2 runs (4 to 7 atoms): 22 to 60 s each on 4 vCPUs (AMD EPYC).", "def2-TZVPD single points in PySCF, in four functionals in SMD water, and in ωB97M-V also in C-PCM and a vacuum, 5 runs (4 to 21 atoms): 22 to 274 s each on 4 vCPUs (AMD EPYC, Intel Xeon)."]}